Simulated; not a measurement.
{"formula": "In2Te3", "space_group": "Cc", "property": "spontaneous polarisation and its reversal", "method": {"name": "r²SCAN+rVV10, by the Berry phase along a path from a relaxed non-polar structure, at 0 K", "program": "The DFT code, with our own scripts for that structure, the path, the branch and the barrier", "known_error": "In our tests on 22 ferroelectric phases, the polarisation at 0 K was typically 28% from the one measured at finite temperature and usually too high, by half or more in all five with barriers under 5 meV per atom. At worst it was 6.6 times the measured one in SrBi₂Ta₂O₉ and 3.5 times in Sn₂P₂S₆, or 1.9 and 2.3 times other published values, which we took up only after seeing those misses. No measurement tests the barrier or the field."}, "notes": ["The polarisation is the change from the reference, a non-polar structure halfway to the reversed crystal, on the one branch that the Berry phase follows over 7 points of a path from there to the crystal, which are interpolated and not relaxed. It is the charge that this route carries, and one that moves other atoms, or turns whole molecules, can give another size or the opposite sign.", "The components add as vectors along the cell's oblique axes, and so aren't projections.", "The reference was relaxed with its symmetry held, and is given with its own axes, origin and order of sites.", "The shifts of the crystal's sites run from the reference to the crystal, and are measured from the mean of the Te atoms.", "The ideal field comes from the path's steepest slope of the energy against the polarisation, with the whole crystal turning over at once. Real crystals switch at far lower fields, by moving the walls between domains, if they don't break down first.", "The search went on to far references, which take a large shear, or a shift of over 1.2 Å for some atom or 0.56 Å as a root mean square.", "Of six far references that were found, DFT was given only the one that a learned potential, PET-OMat, chose after relaxing each itself. No value here is the potential's.", "The values leave out spin–orbit coupling.", "The remaining notes are on the crystal's structure and ground state.", "Without spin–orbit coupling, a narrow gap in r²SCAN+rVV10 of a compound of Sb, Te, Hg or Tl can be too wide as well as too narrow.", "With spin–orbit coupling a gap in r²SCAN+rVV10 is usually too narrow, so it needn't be nearer the real one than the gap without."], "caution": "Some of these results are doubtful; see the notes after them.", "structure": {"cell": {"a": 13.137, "b": 7.614, "c": 8.373, "beta": 120.33}, "sites": [["In", "4a", 0, 0.0663, 0], ["In", "4a", 0.1612, 0.4068, 0.4978], ["Te", "4a", 0.0127, 0.4236, 0.1094], ["Te", "4a", 0.2194, 0.0806, 0.6531], ["Te", "4a", 0.3605, 0.3752, 0.1109]], "relaxed_in": "r²SCAN+rVV10", "starting_structure": "a calculated one from the Open Quantum Materials Database"}, "values": {"spontaneous_polarisation_μC_per_cm2": 46.9, "switching_barrier_upper_bound_meV_per_atom": 116, "polar_well_depth_upper_bound_meV_per_atom": 14.3, "ideal_switching_field_upper_bound_MV_per_cm": 45.5, "its_components_along_the_axes_μC_per_cm2": {"a": -23.1, "c": -54.1}, "quanta_between_branches_μC_per_cm2": {"a": 58.2, "c": 37.1}, "shifts_along_the_polarisation_Å": {"In1": 1.58, "In2": 0.24, "Te1": 0.16, "Te2": -0.26, "Te3": 0.1}, "reference_band_gap_eV": 1.06, "reference_energy_above_the_crystal_meV_per_atom": 14.3, "reference_structure": {"space_group": "C2/c", "cell": {"a": 13.119, "b": 7.697, "c": 8.453, "beta": 122.68}, "sites": [["In", "8f", 0.1939, 0.0494, 0.3437], ["Te", "4e", 0, 0.8386, 0.25], ["Te", "8f", 0.1492, 0.4082, 0.256]]}}, "ground_state": {"method": "r²SCAN+rVV10", "program": "dft", "energy_above_hull_meV_per_atom": 7, "magnetic_order": "none"}, "notes_on_the_results": {"notes": ["The path has a hump, 44% of the way from the crystal to the reference. It may be far smaller or absent on a better path, and another route could be easier. Without the hump, the barrier would be the reference's own height.", "The path has a gap at every point that was calculated.", "A far one, in space group C2/c, lies 162 meV per atom above the crystal. It gives no polarisation, since it has no gap, or one under 0.15 eV, in r²SCAN+rVV10 (whose gaps are usually too narrow).", "The remaining notes are on the crystal's structure and ground state.", "The crystal lies 7 meV per atom above another structure of this formula, one from our own calculations in space group Cc too but with its atoms arranged differently."]}, "run_times": {"this_property": ["r²SCAN+rVV10 relaxation, 4 runs (10 atoms): from 11 s (5×5×5 k-mesh, 2 steps) to 29 s (60 k-points, 16 steps) on 16 vCPUs (AMD EPYC), summing to 83 s.", "r²SCAN+rVV10 single point with band energies (10 atoms, 3×3×3 k-mesh, bands at 72 k-points): 11 s on 16 vCPUs (AMD EPYC).", "r²SCAN+rVV10 single point with band energies, 2 runs (10 atoms, 3×3×3 k-mesh): 11 s (bands at 8 k-points) and 14 s (bands at 12 k-points) on 4 vCPUs (AMD EPYC).", "r²SCAN+rVV10 single point with Berry-phase polarisation, 7 runs (10 atoms, 5×5×5 k-mesh): 38 to 96 s each on 16 vCPUs, summing to 6.7 min.", "The learned potential PET-OMat, screening of polarisation-switching paths (10 atoms, 6 paths): 25 s on 4 vCPUs (Intel Xeon).", "r²SCAN+rVV10 single point (10 atoms, 288 k-points): 14 s on 16 vCPUs (AMD EPYC).", "Together these used 2.3 vCPU-hours."]}}